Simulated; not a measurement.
{"formula": "C13H14AgClN2O4S2", "space_group": "P-1", "property": "relaxed structure and formation energy", "method": {"name": "r²SCAN+rVV10", "program": "dft", "known_error": "On molecular and organic crystals with hydrogen in our tests, none with a Hubbard U, it put 14 formation energies 0.1 eV per atom below their measured enthalpies, and made volumes 5% too small, on average. Its competing phases and elements may have used any of our builds. Put on one zero, their energies agreed within 0.13 meV per atom in nine of ten, but about one magnetic run in fifty ended in another state."}, "notes": ["The hull is built from a list of measured and predicted phases of these elements, in the same method. Most of those were relaxed by a learned potential and then loosely by DFT, which in a few left the potential's cell as it was.", "In our tests the cohesive energies of 22 transition metals missed by 0.4 eV per atom on average, and a compound carries its elements' errors in proportion.", "The formation energy leaves out zero-point energy, which matters with so much hydrogen.", "An organic compound can lie far above the hull and still keep, since its bonds change only over high barriers.", "The groups are judged by their atoms' distances, and leave out bonds to metals.", "A label such as C1 counts that element's sites, in the structure's order.", "The formation energy is relative to fcc Ag, graphite, O₂ molecules, N₂ molecules, H₂ molecules, orthorhombic S₈ and Cl₂ molecules.", "Our list of phases has no other structure of this formula, so none was compared.", "r²SCAN+rVV10 puts Cu's and Ag's filled d levels too high, so such a compound's gap is typically 0.6 to 1.1 eV too narrow, and can close."], "structure": {"cell": {"a": 7.891, "b": 8.924, "c": 11.272, "alpha": 78.46, "beta": 85.66, "gamma": 83.55}, "sites": [["Ag", "2i", 0.1012, 0.4062, 0.1793], ["C", "2i", 0.1151, 0.6666, 0.5799], ["C", "2i", 0.1258, 0.405, 0.6573], ["C", "2i", 0.1474, 0.9645, 0.8565], ["C", "2i", 0.1698, 0.0908, 0.7457], ["C", "2i", 0.2345, 0.6448, 0.487], ["C", "2i", 0.2419, 0.3729, 0.5638], ["C", "2i", 0.244, 0.8146, 0.8324], ["C", "2i", 0.2962, 0.4948, 0.4786], ["C", "2i", 0.3044, 0.4979, 0.9339], ["C", "2i", 0.3621, 0.2405, 0.0178], ["C", "2i", 0.4181, 0.4849, 0.8345], ["C", "2i", 0.4955, 0.6577, 0.1705], ["C", "2i", 0.4743, 0.2172, 0.9214], ["O", "2i", 0.1417, 0.1104, 0.28], ["O", "2i", 0.2554, 0.0181, 0.4729], ["O", "2i", 0.3841, 0.2128, 0.3312], ["O", "2i", 0.4068, 0.9579, 0.2956], ["N", "2i", 0.0617, 0.5499, 0.6642], ["N", "2i", 0.2803, 0.3785, 0.0255], ["H", "2i", 0.0116, 0.9498, 0.8756], ["H", "2i", 0.0579, 0.7806, 0.5879], ["H", "2i", 0.1227, 0.06, 0.6662], ["H", "2i", 0.1953, 0.9951, 0.9362], ["H", "2i", 0.2142, 0.7925, 0.7449], ["H", "2i", 0.2755, 0.7434, 0.4234], ["H", "2i", 0.2872, 0.2562, 0.5561], ["H", "2i", 0.3042, 0.1102, 0.7284], ["H", "2i", 0.3352, 0.1479, 0.0929], ["H", "2i", 0.3818, 0.8173, 0.8329], ["H", "2i", 0.3863, 0.4703, 0.406], ["H", "2i", 0.4054, 0.6734, 0.2455], ["H", "2i", 0.4378, 0.5842, 0.764], ["H", "2i", 0.4618, 0.8956, 0.0825], ["S", "2i", 0.0491, 0.2662, 0.7746], ["S", "2i", 0.1746, 0.6639, 0.9531], ["Cl", "2i", 0.2982, 0.0742, 0.3464]], "relaxed_in": "r²SCAN+rVV10", "before_relaxation": {"source": "a measured one from the Crystallography Open Database", "space_group": "P-1", "cell": {"a": 8.166, "b": 9.026, "c": 11.548, "alpha": 78.8, "beta": 83.43, "gamma": 81.53}, "sites": [["Ag", "2i", 0.0979, 0.4113, 0.171], ["C", "2i", 0.1083, 0.6571, 0.5866], ["C", "2i", 0.1295, 0.4031, 0.6601], ["C", "2i", 0.1465, 0.9669, 0.85], ["C", "2i", 0.1765, 0.0911, 0.7466], ["C", "2i", 0.2239, 0.6347, 0.4923], ["C", "2i", 0.2371, 0.3692, 0.5654], ["C", "2i", 0.2402, 0.8198, 0.8289], ["C", "2i", 0.2875, 0.4888, 0.4825], ["C", "2i", 0.3066, 0.502, 0.9297], ["C", "2i", 0.3684, 0.2522, 0.0115], ["C", "2i", 0.4248, 0.4875, 0.8347], ["C", "2i", 0.484, 0.6513, 0.1698], ["C", "2i", 0.4857, 0.2265, 0.9185], ["O", "2i", 0.155, 0.105, 0.2685], ["O", "2i", 0.229, 0.0274, 0.4554], ["O", "2i", 0.3608, 0.2108, 0.3223], ["O", "2i", 0.4, 0.9566, 0.2984], ["N", "2i", 0.0642, 0.546, 0.6718], ["N", "2i", 0.2821, 0.3874, 0.017], ["H", "2i", 0.0286, 0.9576, 0.8631], ["H", "2i", 0.0588, 0.7559, 0.5902], ["H", "2i", 0.1439, 0.0656, 0.6755], ["H", "2i", 0.1806, 0.9924, 0.9207], ["H", "2i", 0.2191, 0.8004, 0.7526], ["H", "2i", 0.2574, 0.7168, 0.4372], ["H", "2i", 0.2745, 0.2689, 0.5576], ["H", "2i", 0.2938, 0.1026, 0.7344], ["H", "2i", 0.3494, 0.1711, 0.0726], ["H", "2i", 0.3585, 0.8226, 0.8288], ["H", "2i", 0.3649, 0.4702, 0.4197], ["H", "2i", 0.4024, 0.6632, 0.2317], ["H", "2i", 0.4416, 0.5708, 0.7751], ["H", "2i", 0.4576, 0.8702, 0.0842], ["S", "2i", 0.0575, 0.2658, 0.7753], ["S", "2i", 0.1722, 0.6703, 0.947], ["Cl", "2i", 0.2927, 0.0707, 0.339]]}}, "values": {"formation_energy_eV_per_atom": -0.047, "energy_above_hull_meV_per_atom": 455, "cohesive_energy_eV_per_atom": 4.49, "band_gap_eV": 2.68, "gap_is_direct": false, "least_direct_gap_eV": 2.73, "density_g_per_cm3": 2.02, "volume_Å3_per_atom": 10.43, "magnetic_order": "none", "covalent_groups_of_non_metals_per_formula_unit": {"C13H14N2S2": 1, "ClO4": 1}, "dimensions_of_bonding": 1, "is_polar": false, "nearest_neighbours_Å": {"C–H": 1.08, "C–N": 1.34, "O–Cl": 1.44, "C–S": 1.74, "Ag–N": 2.18}, "neighbours": {"Ag": "2 N at 2.18 and 2.19 Å (174° apart), 1 O at 2.65 Å and 3 S (1 at 2.92, 1 at 3.14 and 1 at 3.16 Å) [1 more O at 3.07 Å]", "C1 and C10": "1 H at 1.08 Å, 1 N at 1.34 Å and 1 C at 1.38 Å (N–C–C 123°)", "C2 and C9": "1 N at 1.35 Å, 1 C at 1.40 Å (N–C–C 122°) and 1 S at 1.74 to 1.75 Å", "C3": "2 H at 1.09 Å (108° apart) and 2 C at 1.52 and 1.53 Å (C–C–C 109°)", "C4 and C7": "2 H at 1.09 Å (108 to 109° apart), 1 C at 1.52 to 1.53 Å and 1 S at 1.81 Å (C–C–S 106 to 109°)", "C5, C6, C8, C11, C12 and C13": "1 H at 1.08 Å and 2 C at 1.38 to 1.40 Å (C–C–C 118 to 120°)", "O1": "1 Cl at 1.46 Å and 1 Ag at 2.65 Å (Cl–O–Ag 111°)", "O2, O3 and O4": "1 Cl at 1.44 to 1.45 Å", "N1 and N2": "2 C at 1.34 to 1.35 Å (119° apart) and 1 Ag at 2.18 to 2.19 Å", "H1, H2, H3, H4, H5, H6, H7, H8, H9, H10, H11, H12, H13 and H14": "1 C at 1.08 to 1.09 Å", "S1": "2 C at 1.74 and 1.81 Å (102° apart) and 1 Ag at 3.16 Å", "S2": "2 C at 1.75 and 1.81 Å (105° apart) and 2 Ag at 2.92 and 3.14 Å", "Cl": "4 O (1 at 1.44, 2 at 1.45 and 1 at 1.46 Å)"}, "shortest_distances_of_other_pairs_Å": {"Ag–C": 3.08, "Ag–Cl": 3.45}, "lowest_mixture_of_other_formulas": [{"formula": "C", "share_of_atoms": 0.342}, {"formula": "H2O", "space_group": "R-3", "share_of_atoms": 0.216, "formation_energy_eV_per_atom": -1.067, "structure_is_from": "the Materials Project"}, {"formula": "NH4Cl", "space_group": "P-43m", "share_of_atoms": 0.162, "formation_energy_eV_per_atom": -0.706, "structure_is_from": "the Materials Project"}, {"formula": "(NH4)2CO3·H2O", "space_group": "Pnma", "share_of_atoms": 0.153, "formation_energy_eV_per_atom": -0.855, "structure_is_from": "OQMD"}, {"formula": "(NH4)2S5", "space_group": "P2_1/c", "share_of_atoms": 0.068, "formation_energy_eV_per_atom": -0.3, "structure_is_from": "the Materials Project"}, {"formula": "AgS2", "space_group": "Pa-3", "share_of_atoms": 0.036, "formation_energy_eV_per_atom": -0.093, "structure_is_by_analogy": true}, {"formula": "Ag2S", "space_group": "P2_1/c", "share_of_atoms": 0.022, "formation_energy_eV_per_atom": -0.107, "structure_is_from": "the Materials Project"}], "energy_above_that_mixture_meV_per_atom": 455}, "measured": ["Measured at an unlisted temperature: a = 8.166 Å, b = 9.026 Å, c = 11.548 Å, α = 78.80°, β = 83.43° and γ = 81.53° (Inorganic Chemistry, 2003; COD 4312481). The relaxed volume is 6.2% smaller. In the measured cell, the relaxed fractional coordinates put the farthest atom 0.31 Å from its measured place. One Cl atom's 4 nearest O in the measured crystal lie at a mean of 1.40 Å, and in the relaxed one the same atoms lie at a mean of 1.45 Å. One C atom's nearest N in the measured crystal lies at 1.32 Å, and in the relaxed one those two lie 1.35 Å apart. Either the calculation or the measurement may be at fault, since published coordinates are often much less sure than the cell."], "notes_on_the_results": {"notes": ["DFT reaches this structure both by itself and after a learned potential has taken the relaxation's first steps. No distortion of lower symmetry was looked for, except any that an order of spins or orbitals brings, so the crystal may be unstable against one.", "Its volume ends 6% smaller than in the measured structure from which it began. The calculation leaves out thermal and zero-point expansion.", "Through its 1 O, 2 N and 3 S, Ag shares an edge with 1 Ag, and a corner with 1 Cl. Through its 4 O, Cl shares a corner with 1 Ag. That count leaves out C.", "The strongest bonds, judged by their lengths, form chains, and the shortest contact between those is H–H at 2.30 Å. Between atoms other than H it is C–O at 3.19 Å.", "No moments survive from a start with parallel spins.", "The band gap is indirect, from Γ to a point near k = (0.17, 0.46, 0.37). The least direct gap lies at a point near k = (0.04, 0.31, 0.2). Here k is in the reciprocal axes of the conventional cell."]}, "run_times": {"relaxation_and_ground_state": ["The learned potential PET-MAD, first guess at the structure, which DFT may not use (74 atoms): 62 s on 4 vCPUs (AMD EPYC).", "r²SCAN+rVV10 single point, 2 runs (74 atoms, 18 k-points, spin-polarised): 24 to 29 s each on 16 vCPUs (AMD EPYC).", "r²SCAN+rVV10 relaxation, 4 runs (74 atoms): from 18 s (18 k-points, 2 steps) to 69 s (18 k-points, 14 steps) on 16 vCPUs (AMD EPYC), summing to 2.7 min.", "r²SCAN+rVV10 single point with band energies, 3 runs (74 atoms, 18 k-points): from 25 s (bands at 30 k-points) to 52 s (bands at 69 k-points) on 16 vCPUs (AMD EPYC), summing to 1.9 min.", "Together these used 92 vCPU-minutes."]}}